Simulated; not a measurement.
{"formula": "TlBiSe2", "space_group": "R-3m", "property": "lattice thermal conductivity", "of": {"temperature_K": 300}, "method": {"name": "the phonons' Boltzmann equation with three-phonon, four-phonon and isotope scattering, and wave-like tunnelling between branches, on forces from r²SCAN+rVV10", "program": "The DFT code, phono3py 4.13 and FourPhonon 1.3, with our own scripts for the force constants", "known_error": "In our test of r²SCAN near 300 K on 7 crystals with such strongly damped phonons, it was typically a factor of 1.4 from the measured value, and mostly too low."}, "notes": ["The crystal is taken as perfectly ordered, and any mixing of its elements on one kind of site, as in a solid solution, would usually lower the conductivity, and greatly if their masses differ widely.", "The conductivity is a mean over directions, for the perfect lattice as it is at 0 K, whether or not that survives to this temperature.", "The force constants were fitted to the forces in 108 randomly displaced supercells, with Born charges found by perturbation theory with r²SCAN.", "The strongest bonds set the cubic forces' share, which says little of a loosely held atom.", "The carriers' medians are weighted by the heat that each mode carries, and that of the free path needn't be the product of the other two. These medians follow whichever modes still carry the heat, so more scattering can raise them.", "Branches are counted from the lowest at each wavevector.", "The phonons' mesh has 3,969 wavevectors, and a listed mode's share of the heat is that of all its equivalent wavevectors together. The modes nearest Γ also stand for the longer waves that the mesh misses, so their shares, and those of the lowest frequencies, depend on the mesh.", "Tunnelling between branches is in the conductivity, and is left out of the shares of the heat and of the medians.", "Wavevectors q are in the reciprocal axes of the conventional cell.", "The vibrations are calculated without spin–orbit coupling, which can shift them with such heavy atoms.", "The remaining notes are on the crystal's structure and ground state.", "The ground state's two gaps alone don't show whether spin–orbit coupling has inverted the bands.", "Without spin–orbit coupling, the gap in r²SCAN+rVV10 of a compound of Pb, Bi or Po can be far wider than the real one, as it is in PbTe and Bi₂Te₃.", "With spin–orbit coupling a gap in r²SCAN+rVV10 is usually too narrow, unless the bands are inverted, so it needn't be nearer the real one than the gap without."], "caution": "Some of these results are doubtful; see the notes after them.", "structure": {"cell": {"a": 4.248, "c": 22.634}, "sites": [["Tl", "3a", 0, 0, 0], ["Bi", "3b", 0, 0, 0.5], ["Se", "6c", 0, 0, 0.2396]], "relaxed_in": "r²SCAN+rVV10", "starting_structure": "a calculated one from the Materials Project"}, "values": {"conductivity_W_per_m_K": 1.1, "conductivity_by_axis_W_per_m_K": {"a": 1.2, "b": 1.2, "c": 0.93}, "isotopically_pure_conductivity_W_per_m_K": 1.1, "conductivity_in_100_nm_grains_W_per_m_K": 0.92, "conductivity_by_axis_within_one_100_nm_grain_W_per_m_K": {"a": 1.0, "b": 1.0, "c": 0.73}, "frequency_below_which_heat_is_carried_in_100_nm_grains_cm-1": {"50%": 32, "90%": 109}, "percent_of_heat_by_the_lowest_three_branches_in_100_nm_grains": 64, "lattice_thermal_diffusivity_mm2_per_s": 0.79, "isochoric_heat_capacity_MJ_per_m3_K": 1.38, "heat_carriers": {"median_free_path_nm": 10, "median_speed_km_per_s": 1.4, "median_lifetime_ps": 7.3, "percent_of_heat_capacity_that_carries_half_the_heat": 2.8}, "frequency_below_which_heat_is_carried_cm-1": {"50%": 28, "90%": 106}, "percent_of_heat_by_frequency_cm-1": {"0 to 20": 30, "20 to 40": 40, "40 to 60": 7, "60 to 80": 7, "80 to 100": 3, "100 to 120": 9, "over 120": 4}, "percent_of_heat_by_branch": {"1": 34, "2": 22, "3": 14, "4": 2, "5": 8, "6": 4, "7 to 12": 16}, "modes_that_carry_the_most_heat": [{"branch": 2, "at": "q = (1/21, 0, 0)", "equivalent_wavevectors": 6, "frequency_cm-1": 8, "speed_km_per_s": 2.0, "lifetime_ps": 73, "percent_of_heat": 2.7}, {"branch": 3, "at": "q = (1/21, 0, 0)", "equivalent_wavevectors": 6, "frequency_cm-1": 14, "speed_km_per_s": 3.3, "lifetime_ps": 26, "percent_of_heat": 2.6}, {"branch": 1, "at": "q = (0, 1/21, 1/3)", "equivalent_wavevectors": 6, "frequency_cm-1": 9, "speed_km_per_s": 1.6, "lifetime_ps": 110, "percent_of_heat": 2.5}, {"branch": 2, "at": "q = (1/21, 0, 1/3)", "equivalent_wavevectors": 6, "frequency_cm-1": 9, "speed_km_per_s": 1.6, "lifetime_ps": 100, "percent_of_heat": 2.4}, {"branch": 1, "at": "q = (1/21, 0, 0)", "equivalent_wavevectors": 6, "frequency_cm-1": 8, "speed_km_per_s": 2.0, "lifetime_ps": 55, "percent_of_heat": 2.1}, {"branch": 3, "at": "q = (0, 0, 1/3)", "equivalent_wavevectors": 2, "frequency_cm-1": 13, "speed_km_per_s": 2.6, "lifetime_ps": 60, "percent_of_heat": 1.7}, {"branch": 3, "at": "q = (0, 1/21, 1/3)", "equivalent_wavevectors": 6, "frequency_cm-1": 18, "speed_km_per_s": 2.7, "lifetime_ps": 20, "percent_of_heat": 1.4}, {"branch": 2, "at": "q = (1/21, 1/21, 1/3)", "equivalent_wavevectors": 12, "frequency_cm-1": 14, "speed_km_per_s": 1.9, "lifetime_ps": 23, "percent_of_heat": 1.3}], "heat_capacity_weighted_anharmonic_linewidth_percent_of_frequency": 6.4, "cubic_forces_at_classical_thermal_displacements_percent_of_harmonic": 24, "four_phonon_percent_of_heat_carrying_phonons_scattering": 14, "tunnelling_percent_of_conductivity": 13}, "measured": ["The measured thermal conductivity of the lattice is 1.1 W/(m K), the lattice's part, at 300 K (Maria et al., Journal of the American Chemical Society, 2023).", "Defects scatter too, so a real sample's value tends to lie below a perfect crystal's."], "ground_state": {"method": "r²SCAN+rVV10", "program": "dft", "energy_above_hull_meV_per_atom": 0, "magnetic_order": "none"}, "notes_on_the_results": {"notes": ["The conductivity would be 16% higher without four-phonon scattering, and 1% lower in the relaxation-time approximation.", "Our own correction for the longest sound waves, which phono3py's mesh samples poorly, gives 7% of the conductivity.", "The grains' walls are taken to scatter every phonon. The conductivity in grains includes 0.15 W/(m K) of tunnelling, which was calculated again with the walls' scattering added to the modes' widths. The values by axis within one grain include tunnelling.", "Tunnelling isn't calculated again for the mean values without four-phonon scattering and with one isotope of each element, but is held at 0.15 W/(m K).", "By the fitted force constants, the lowest optical mode at Γ is 44 cm⁻¹, moving the atoms mostly perpendicular to c, with 61% of its kinetic energy on Tl and 33% on Bi; and the lowest mode of the waves that double the cell, at q = (0, 0, 3/2), is 29 cm⁻¹, moving the atoms mostly perpendicular to c, with 79% of its kinetic energy on Bi and 21% on Se. Under 40 cm⁻¹ the fit can be off by tens of cm⁻¹, and can hide a weak instability. A mode can be low because its atoms are heavy, so these shares needn't show which atom is held most loosely.", "At 300 K its phonons are strongly damped. Heat then also shifts their frequencies, which is left out, and can change the value by a third or more.", "A separate calculation of its harmonic spectrum, by frozen waves, found no imaginary mode at its own wavevectors."]}, "run_times": {"this_property": ["Drawing of randomly displaced supercells: 1 s on 4 vCPUs (Intel Xeon).", "r²SCAN+rVV10 single point, 112 runs: from 8 s (16 atoms, 3×3×3 k-mesh) to 55 s (32 atoms, 60 k-points) on 16 vCPUs (AMD EPYC), summing to 36 min.", "r²SCAN DFPT permittivity and Born charges with their ground state (4 atoms, 392 k-points, further k-points of its own for the field's response): 33 s on 16 vCPUs (AMD EPYC).", "phono3py and FourPhonon, phonon Boltzmann transport with three-phonon scattering and randomly sampled four-phonon processes, after a fit of force constants to given forces (4 atoms, 3,969 three-phonon q-points): 3.5 min on 16 vCPUs (Intel Xeon).", "Together these used 11 vCPU-hours."]}}